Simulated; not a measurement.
{"formula": "BiFeO3", "space_group": "R3m", "property": "phonon spectrum", "method": {"name": "harmonic phonons by finite displacements in r²SCAN+U", "program": "Our DFT code for the forces and phonopy 4.13 for the interpolation, with our own scripts for the force constants and sums", "known_error": "In our tests of r²SCAN, 11 of 136 crystals with a measured structure had an imaginary mode, and in 7 crystals whose lowest mode was at 20i to 73i cm⁻¹, VASP's lay within 9 cm⁻¹ of it."}, "notes": ["The force constants are from frozen waves at 6 distinct wavevectors, on a superlattice that is at least 11 Å across.", "The LO–TO splitting is from Born charges and ε∞ found by perturbation theory in our DFT code with PBEsol+U, on the crystal as relaxed in PBEsol+U, with a U of 3.5 eV on Fe, so the longitudinal modes and the highest frequency are less sure than the rest.", "The optical frequencies at Γ are without the shift of the longitudinal modes.", "The zone's boundary is listed only where a wave doubles the cell.", "The dispersion's lines are in the reciprocal axes of the conventional cell, and run from Γ up to the wave that doubles the primitive cell. A point with * is interpolated, which is least sure for the lowest branches, and can make a real mode imaginary. At ζ = 0 the longitudinal modes have their shift for that direction.", "A negative frequency is an imaginary one.", "Wavevectors q are in the reciprocal axes of the conventional cell.", "The vibrations are calculated without spin–orbit coupling, which can shift them with such heavy atoms.", "The remaining notes are on the crystal's structure and ground state.", "A real form can lie above another if it is made at high pressure or temperature. DFT can also misrank two forms, as r²SCAN puts rutile above anatase, and hcp Co above bcc.", "In our tests on oxides, the gap in r²SCAN with a U missed measured ones by 0.5 eV on average, and was about as often too wide as too narrow.", "r²SCAN+U can choose the wrong magnetic order, or give one to a crystal that really has none."], "caution": "Some of these results are doubtful; see the notes after them.", "structure": {"cell": {"a": 5.625, "c": 7.113}, "sites": [["Bi", "3a", 0, 0, 0], ["Fe", "3a", 0, 0, 0.4245], ["O", "9b", 0.1575, 0.8425, 0.2181]], "relaxed_in": "r²SCAN+U (U = 2.5 eV on Fe)", "starting_structure": "a calculated one from the Materials Project"}, "values": {"has_imaginary_modes": true, "most_imaginary_frequency_cm-1": -120, "most_imaginary_at": "q = (0, 0, 3/2)", "highest_frequency_cm-1": 699, "optical_frequencies_at_gamma_cm-1": [137, 137, 177, 206, 260, 260, 363, 416, 416, 529, 529, 618], "highest_longitudinal_frequency_at_gamma_cm-1": 630, "frequencies_at_zone_boundary_cm-1": {"q = (0, 0, 3/2)": [-120, -14, -14, 121, 230, 230, 276, 276, 295, 388, 388, 477, 477, 515, 699], "q = (0, 1/2, 1)": [-45, 57, 75, 101, 201, 213, 276, 278, 305, 409, 428, 480, 498, 545, 668], "q = (1/2, 0, 1/2)": [36, 82, 107, 160, 169, 198, 237, 266, 295, 415, 418, 479, 519, 595, 628]}, "dispersion_cm-1": {"(ζ, 0, 0)": {"ζ = 0": [0, 0, 0, 137, 168, 177, 206, 260, 345, 363, 416, 449, 529, 618, 622], "ζ = 3/8*": [40, 52, 85, 122, 180, 225, 227, 267, 332, 375, 405, 474, 515, 584, 655], "ζ = 3/4*": [30, 51, 71, 102, 210, 224, 255, 278, 292, 400, 405, 493, 493, 533, 684], "ζ = 9/8*": [-35, 20, 43, 111, 215, 220, 264, 268, 282, 402, 406, 484, 492, 531, 689], "ζ = 3/2": [-45, 57, 75, 101, 201, 213, 276, 278, 305, 409, 428, 480, 498, 545, 668]}, "(ζ, ζ, 0)": {"ζ = 0": [0, 0, 0, 137, 168, 177, 206, 260, 345, 363, 416, 449, 529, 618, 622], "ζ = 1/6*": [36, 51, 72, 127, 173, 208, 223, 266, 335, 372, 410, 462, 521, 598, 644], "ζ = 1/4*": [55, 63, 78, 129, 182, 211, 246, 275, 327, 379, 410, 469, 515, 582, 655], "ζ = 1/3*": [57, 70, 76, 120, 191, 209, 263, 284, 314, 391, 416, 473, 509, 564, 663], "ζ = 1/2": [-45, 57, 75, 101, 201, 213, 276, 278, 305, 409, 428, 480, 498, 545, 668]}, "(0, 0, ζ)": {"ζ = 0": [0, 0, 0, 137, 137, 177, 207, 260, 260, 416, 416, 529, 529, 534, 630], "ζ = 3/8*": [21, 21, 79, 154, 154, 160, 212, 265, 265, 417, 417, 519, 519, 538, 647], "ζ = 3/4": [23, 23, 101, 107, 194, 194, 242, 270, 270, 413, 413, 497, 497, 540, 678], "ζ = 9/8*": [-82, 11, 11, 116, 226, 226, 271, 271, 278, 397, 397, 482, 482, 527, 695], "ζ = 3/2": [-120, -14, -14, 121, 230, 230, 276, 276, 295, 388, 388, 477, 477, 515, 699]}}, "density_of_states": {"bin_width_cm-1": 40, "percent_of_modes": [4, 10, 8, 3, 6, 9, 10, 8, 0, 4, 10, 5, 9, 4, 3, 1, 4, 1], "percent_imaginary": 1.8}, "mean_frequency_cm-1": null, "zero_point_energy_meV_per_atom": null, "vibrational_entropy_J_per_K_mol_atoms": null, "isochoric_heat_capacity_J_per_K_mol_atoms": null}, "measured": ["Measured on BiFeO3 (rhombohedral R3c): highest zone-centre phonon 525 cm⁻¹ (bulk sample, E mode, Raman spectroscopy).", "Measured on BiFeO3 (R3c): highest zone-centre phonon 598.84 cm⁻¹ (E mode, highest Raman-active mode)."], "ground_state": {"method": "r²SCAN+U", "program": "our DFT code", "energy_above_hull_meV_per_atom": 23, "magnetic_order": "antiferromagnetic"}, "notes_on_the_results": {"notes": ["There are imaginary modes at 2 of the 6 wavevectors that were calculated. The lowest calculated mode is 120i cm⁻¹ at q = (0, 0, 3/2). It has 100% of its kinetic energy on O, and moves the atoms mostly perpendicular to c. O moves furthest. So the crystal would distort at 0 K, unless zero-point motion prevents it. Heat can make such a structure stable, which harmonic phonons can't show.", "The sums over the modes don't count as values, since they need every mode to be real. With every imaginary mode, which is 1.8% of all, taken as a real one of the same size, the sums over the zone give a mean frequency of 303 cm⁻¹, a zero-point energy of 56.4 meV per atom, and at 298 K an entropy of 25.4 and a heat capacity of 20.2 J/(K·mol of atoms). The lowest gap in the spectrum runs from 345 to 363 cm⁻¹.", "The forces are those of its calculated antiferromagnetic order at 0 K.", "The remaining notes are on the crystal's structure and ground state.", "Another structure of this formula, a measured one (COD 2102909) in space group R3c, lies 20 meV per atom below the crystal."]}, "run_times": {"this_property": ["Our DFT code, r²SCAN+U single point (10 atoms, 128 k-points, spin-polarised): 11 s on 4 vCPUs (AMD EPYC).", "Our DFT code, r²SCAN+U single point, 43 runs (spin-polarised): from 8 s (10 atoms, 128 k-points) to 32 s (20 atoms, 64 k-points) on 16 vCPUs, summing to 10 min.", "Our DFT code, PBEsol+U single point, 2 runs (10 atoms, spin-polarised): 8 s (4×4×4 k-mesh) and 18 s (7×7×7 k-mesh) on 4 vCPUs (Intel Xeon).", "Our DFT code, PBEsol+U relaxation (10 atoms, 4×4×4 k-mesh, spin-polarised, 6 steps): 12 s on 4 vCPUs (Intel Xeon).", "Our DFT code, PBEsol+U single point with band energies, 2 runs (10 atoms, 7×7×7 k-mesh, spin-polarised): 15 s (bands at 17 k-points) and 23 s (bands at 61 k-points) on 4 vCPUs (Intel Xeon).", "Our DFT code, PBEsol+U DFPT permittivity and Born charges with their ground state (10 atoms, 5×5×5 k-mesh, 6×6×6 k-mesh for the field's response in a reduced basis, 10×10×10 k-mesh for the sum of the electric susceptibility, spin-polarised): 1.8 min on 16 vCPUs (AMD EPYC).", "phonopy, phonon spectrum and thermal properties from given force constants (5 atoms): 2 s on 4 vCPUs (AMD EPYC).", "phonopy, phonon density of states from given force constants (5 atoms): 1 s on 4 vCPUs (AMD EPYC).", "phonopy, phonon dispersion from given force constants (5 atoms): 1 s on 4 vCPUs (AMD EPYC).", "Together these used 3.4 vCPU-hours."]}}